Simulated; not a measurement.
{"formula": "Nb3B4", "space_group": "Immm", "property": "core-level shift in X-ray photoemission", "of": {"line": "B 1s", "reference": "ZrB₂, in space group 191"}, "method": {"name": "r²SCAN without spin–orbit coupling, with a core electron lifted to the Fermi level on one atom in a supercell of 63 atoms, and the valence electrons relaxed (ΔSCF). Our own script subtracts the reference crystal's result", "program": "VASP 6.6.1", "known_error": "In our tests on 43 lines of metals it missed the measured shifts by 0.3 eV on average, and Pd's and Pt's in intermetallics were about 0.6 too high."}, "notes": ["The sites of B are numbered as the structure lists them, and a value without a site is the mean over its atoms.", "A positive shift is a higher binding energy than the reference's. The initial-state part is from the level's depth in the ground state, and the screening part is positive where the hole is screened less well than in the reference. Satellites, vibrations and surfaces are left out.", "The level's depth is from the crystal's own cell, and the screening part from two runs of the supercell with the same settings, with the hole and without. There the hole's atom is a species of its own, and the others may have softer PAW files.", "The reference was calculated at its measured structure."], "values": {"binding_energy_from_the_fermi_level_eV": 188.22, "binding_energy_shift_eV": 0.32, "initial_state_part_eV": 0.46, "screening_part_eV": -0.14, "binding_energy_from_the_fermi_level_by_site_eV": {"B1": 188.37, "B2": 188.06}, "binding_energy_shift_by_site_eV": {"B1": 0.47, "B2": 0.16}, "initial_state_part_by_site_eV": {"B1": 0.57, "B2": 0.34}, "screening_part_by_site_eV": {"B1": -0.1, "B2": -0.18}, "counted_from": "the Fermi level", "reference_counted_from": "the Fermi level"}, "structure": {"cell": {"a": 3.145, "b": 3.302, "c": 14.096}, "sites": [["Nb", "2a", 0, 0, 0], ["Nb", "4j", 0.5, 0, 0.185], ["B", "4i", 0, 0, 0.4358], ["B", "4j", 0.5, 0, 0.3678]], "relaxed_in": "r²SCAN", "starting_structure": "a calculated one from the Materials Project"}, "ground_state": {"method": "r²SCAN", "program": "our DFT code", "energy_above_hull_meV_per_atom": 0, "magnetic_order": "none"}, "run_times": {"this_property": ["VASP, r²SCAN ground state with its core levels, 2 runs: 29 s (3 atoms, 8,379 k-points) and 2.8 min (7 atoms, 1,296 k-points) on 16 vCPUs.", "VASP, r²SCAN ΔSCF core-level binding energy from a ground state and a core-hole run, 3 runs (48 k-points): from 8.6 min (63 atoms) to 12 min (81 atoms) on 16 vCPUs, summing to 30 min.", "Together these used 8.8 vCPU-hours.", "Its runs, timed or not, include those on its reference."]}}